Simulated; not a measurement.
{"series": "H beside an impurity on one Ge site of Ge (at Ge74) in a stack of GeO₂ on Ge(001), by the impurity", "what_changes": "the impurity", "about": "These values are gathered from the members' own records, and the series may have further members that aren't given here. A pair of members is compared in the methods that have both. The methods disagree on it if two put it in opposite orders, each by more than any stated margin, and it's otherwise too close to tell if one is within that margin. Signs are counted likewise. A percentage is null where the mean size is within the margin. Agreement between methods doesn't show that they're right.", "quantities": [{"quantity": "the binding energy against the free atoms or radicals, in eV, with the Fermi level at mid-gap in Ge", "methods_and_checks": ["Plane-wave PAW DFT, with waves that fade out about a cutoff of 510 eV and end at 561, the one k-point (¼, ¼, ¼) and 0.01 eV of Gaussian smearing. The meta-GGA r²SCAN and the screened hybrid HSE06 each relaxed all the atoms, at a fixed lattice. The learned potential PET-MAD proposed the forms. Each defect is in its lowest held charge, and a group such as OH is whole unless a note says otherwise. A layer's band edges are calculated apart, in the same functional on a k-mesh, and lined up by the potential at its inner atoms. They are the bulk material's, and lack a thin layer's confinement, though a monolayer's are those of the lone sheet. A crystal's have r²SCAN's shift from spin–orbit coupling, which nothing else has, and a glass's lie in the tails of its bands. Against 10 measured activation energies of H₂'s reaction with dangling bonds and of the H's loss, with zero-point terms, HSE06 was 0.35 eV off on average (16% of their size). That missed our marks, but beat predicting no change between like cases. The others' mean misses were: HISS 0.36 eV (17%), r²SCAN 0.39 eV (18%). At the Si and Ge of a channel, its barriers counted from H₂ in the gas were on average 0.33 eV too low (21%), and its energies to free an H atom 0.48 eV too high (18%). Some of the measured barriers count from H₂ dissolved in the oxide, which could move that first error by 0.1 eV (6%) either way. Those are all in Si, SiGe, SiC or SiO₂, and no other material's, passivant's or step's energy was checked. r²SCAN's anharmonic X–H stretches were on average 2.6% from 12 measured ones, some of them on free surfaces. That failed our check, as it did no better between like cases than predicting no change. Against 10 measured levels of dangling bonds at Si and SiC under SiO₂, HSE06 was 0.58 eV off on average (28% of the gap). That failed our check, as it did no better between like cases than predicting no change. On Si its +1/0 levels were on average 0.31 eV too low (28%), and its 0/−1 levels 0.13 eV too high (12%). On SiC those of a C adatom over a second-layer C, which may not be the measured centre, were 2.01 eV too high (62%). Against 46 measured levels of main-group defects in bulk crystals, placed in the middle of such stacks' channels, HSE06 gave a value for 43, and was 0.13 eV off on average (7% of the gap). That missed our marks, but beat predicting no change between like cases. Against 24 measured levels of transition metals placed likewise, HSE06 was 0.18 eV off on average (13% of the gap). That passed our check. Against 9 measured levels in insulators, which are less surely assigned, HSE06 gave a value for 7, and was 0.54 eV off on average (8% of the insulator's calculated gap), mostly too low. That missed our marks, but beat predicting no change between like cases. Against 36 measured valence offsets at insulators, HSE06 was 0.73 eV off on average (36% of their size), mostly too low. That missed our marks, but beat predicting no change between like cases. HSE06's isotropic hyperfine couplings were a median of 22% from 9 measured ones. That missed our marks, but beat predicting no change between like cases. For GeO₂ on Ge(001), the HSE06 barrier for holes from Ge into amorphous GeO₂, as a mean over its interfaces, is 0.64 eV (16%) under the median of 3 laboratories' measurements, which span 0.9 eV. "], "members": [{"member": "B", "note": "At mid-gap HSE06 has the charge −1 when bare, and 0 with the passivant.", "HSE06": 1.68, "HISS": 1.8, "r²SCAN": 1.83}, {"member": "C", "note": "At mid-gap HSE06 has the charge 0 when bare, and −1 with the passivant.", "HSE06": 2.79, "HISS": 2.9, "r²SCAN": 2.87}, {"member": "In", "note": "At mid-gap HSE06 has the charge −1 when bare, and 0 with the passivant. In HSE06's charge −1 and −2 the passivant isn't bonded to In194, as it is in the rest. A level between the two sorts moves the passivant, which may have a barrier. With the passivant: In HSE06's charge −1 and −2 the defect's rebonding has left Ge49 short of a bond, about 5 Å away and 7.8 Å into the Ge from interface 1, Ge(001) under GeO₂. A carrier on such an atom counts as staying at the defect, but the place given and the model of the images don't follow it there. ", "HSE06": 1.57, "HISS": 1.62, "r²SCAN": 1.7}, {"member": "N", "note": "At mid-gap HSE06 has the charge −1 when bare, and 0 with the passivant. With the passivant: In HSE06's charge −1 the unpaired carrier is diffuse, with 56% of its spin near the defect and at most 14% on any atom, and the level 0/−1 lies near or past a band edge. So that may be a shallow state which this small cell confines, and whose depth it can't give.", "HSE06": 2.87, "HISS": 2.99, "r²SCAN": 2.9}, {"member": "P", "note": "At mid-gap HSE06 has the charge +1 when bare, and 0 with the passivant. In HSE06's charge −1 and −2 the passivant isn't bonded to P194, as it is in the rest. A level between the two sorts moves the passivant, which may have a barrier. With the passivant: In charge +2 and −1 the atoms ended in different forms in HSE06 and r²SCAN, so part of their difference is one of structure.", "HSE06": 1.66, "HISS": 1.59, "r²SCAN": 1.73}], "agreement": {"margin": 0.05, "all methods": {"on_each_member's_sign": {"agree": 5, "disagree": 0}, "on_each_pair's_order": {"agree": 7, "disagree": 0, "too_close_to_tell": 3}}, "HISS against HSE06": {"on_each_member's_sign": {"agree": 5, "disagree": 0}, "on_each_pair's_order": {"agree": 8, "disagree": 0, "too_close_to_tell": 2}, "mean_difference": 0.066, "mean_absolute_difference_as_percent_of_the_mean_size": 4.4, "mean_absolute_difference_in_changes_between_members_as_percent_of_their_mean_size": 12.1}, "r²SCAN against HSE06": {"on_each_member's_sign": {"agree": 5, "disagree": 0}, "on_each_pair's_order": {"agree": 7, "disagree": 0, "too_close_to_tell": 3}, "mean_difference": 0.092, "mean_absolute_difference_as_percent_of_the_mean_size": 4.4, "mean_absolute_difference_in_changes_between_members_as_percent_of_their_mean_size": 8.0}}}, {"quantity": "the energy that passivation takes up, in eV, with atoms exchanged with their elements and the Fermi level at mid-gap in Ge", "methods_and_checks": ["Plane-wave PAW DFT, with waves that fade out about a cutoff of 510 eV and end at 561, the one k-point (¼, ¼, ¼) and 0.01 eV of Gaussian smearing. The meta-GGA r²SCAN and the screened hybrid HSE06 each relaxed all the atoms, at a fixed lattice. The learned potential PET-MAD proposed the forms. Each defect is in its lowest held charge, and a group such as OH is whole unless a note says otherwise. A layer's band edges are calculated apart, in the same functional on a k-mesh, and lined up by the potential at its inner atoms. They are the bulk material's, and lack a thin layer's confinement, though a monolayer's are those of the lone sheet. A crystal's have r²SCAN's shift from spin–orbit coupling, which nothing else has, and a glass's lie in the tails of its bands. Against 10 measured activation energies of H₂'s reaction with dangling bonds and of the H's loss, with zero-point terms, HSE06 was 0.35 eV off on average (16% of their size). That missed our marks, but beat predicting no change between like cases. The others' mean misses were: HISS 0.36 eV (17%), r²SCAN 0.39 eV (18%). At the Si and Ge of a channel, its barriers counted from H₂ in the gas were on average 0.33 eV too low (21%), and its energies to free an H atom 0.48 eV too high (18%). Some of the measured barriers count from H₂ dissolved in the oxide, which could move that first error by 0.1 eV (6%) either way. Those are all in Si, SiGe, SiC or SiO₂, and no other material's, passivant's or step's energy was checked. r²SCAN's anharmonic X–H stretches were on average 2.6% from 12 measured ones, some of them on free surfaces. That failed our check, as it did no better between like cases than predicting no change. Against 10 measured levels of dangling bonds at Si and SiC under SiO₂, HSE06 was 0.58 eV off on average (28% of the gap). That failed our check, as it did no better between like cases than predicting no change. On Si its +1/0 levels were on average 0.31 eV too low (28%), and its 0/−1 levels 0.13 eV too high (12%). On SiC those of a C adatom over a second-layer C, which may not be the measured centre, were 2.01 eV too high (62%). Against 46 measured levels of main-group defects in bulk crystals, placed in the middle of such stacks' channels, HSE06 gave a value for 43, and was 0.13 eV off on average (7% of the gap). That missed our marks, but beat predicting no change between like cases. Against 24 measured levels of transition metals placed likewise, HSE06 was 0.18 eV off on average (13% of the gap). That passed our check. Against 9 measured levels in insulators, which are less surely assigned, HSE06 gave a value for 7, and was 0.54 eV off on average (8% of the insulator's calculated gap), mostly too low. That missed our marks, but beat predicting no change between like cases. Against 36 measured valence offsets at insulators, HSE06 was 0.73 eV off on average (36% of their size), mostly too low. That missed our marks, but beat predicting no change between like cases. HSE06's isotropic hyperfine couplings were a median of 22% from 9 measured ones. That missed our marks, but beat predicting no change between like cases. For GeO₂ on Ge(001), the HSE06 barrier for holes from Ge into amorphous GeO₂, as a mean over its interfaces, is 0.64 eV (16%) under the median of 3 laboratories' measurements, which span 0.9 eV. "], "members": [{"member": "B", "note": "At mid-gap HSE06 has the charge −1 when bare, and 0 with the passivant.", "HSE06": 0.58, "HISS": 0.46, "r²SCAN": 0.51}, {"member": "C", "note": "At mid-gap HSE06 has the charge 0 when bare, and −1 with the passivant.", "HSE06": -0.52, "HISS": -0.64, "r²SCAN": -0.54}, {"member": "In", "note": "At mid-gap HSE06 has the charge −1 when bare, and 0 with the passivant. In HSE06's charge −1 and −2 the passivant isn't bonded to In194, as it is in the rest. A level between the two sorts moves the passivant, which may have a barrier. With the passivant: In HSE06's charge −1 and −2 the defect's rebonding has left Ge49 short of a bond, about 5 Å away and 7.8 Å into the Ge from interface 1, Ge(001) under GeO₂. A carrier on such an atom counts as staying at the defect, but the place given and the model of the images don't follow it there. ", "HSE06": 0.69, "HISS": 0.64, "r²SCAN": 0.64}, {"member": "N", "note": "At mid-gap HSE06 has the charge −1 when bare, and 0 with the passivant. With the passivant: In HSE06's charge −1 the unpaired carrier is diffuse, with 56% of its spin near the defect and at most 14% on any atom, and the level 0/−1 lies near or past a band edge. So that may be a shallow state which this small cell confines, and whose depth it can't give.", "HSE06": -0.6, "HISS": -0.73, "r²SCAN": -0.57}, {"member": "P", "note": "At mid-gap HSE06 has the charge +1 when bare, and 0 with the passivant. In HSE06's charge −1 and −2 the passivant isn't bonded to P194, as it is in the rest. A level between the two sorts moves the passivant, which may have a barrier. With the passivant: In charge +2 and −1 the atoms ended in different forms in HSE06 and r²SCAN, so part of their difference is one of structure.", "HISS": 0.67, "r²SCAN": 0.6}]}, {"quantity": "the level 0/−1 with the passivant, in eV over the valence edge of Ge", "methods_and_checks": ["Plane-wave PAW DFT, with waves that fade out about a cutoff of 510 eV and end at 561, the one k-point (¼, ¼, ¼) and 0.01 eV of Gaussian smearing. The meta-GGA r²SCAN and the screened hybrid HSE06 each relaxed all the atoms, at a fixed lattice. The learned potential PET-MAD proposed the forms. Each defect is in its lowest held charge, and a group such as OH is whole unless a note says otherwise. A layer's band edges are calculated apart, in the same functional on a k-mesh, and lined up by the potential at its inner atoms. They are the bulk material's, and lack a thin layer's confinement, though a monolayer's are those of the lone sheet. A crystal's have r²SCAN's shift from spin–orbit coupling, which nothing else has, and a glass's lie in the tails of its bands. Against 10 measured activation energies of H₂'s reaction with dangling bonds and of the H's loss, with zero-point terms, HSE06 was 0.35 eV off on average (16% of their size). That missed our marks, but beat predicting no change between like cases. The others' mean misses were: HISS 0.36 eV (17%), r²SCAN 0.39 eV (18%). At the Si and Ge of a channel, its barriers counted from H₂ in the gas were on average 0.33 eV too low (21%), and its energies to free an H atom 0.48 eV too high (18%). Some of the measured barriers count from H₂ dissolved in the oxide, which could move that first error by 0.1 eV (6%) either way. Those are all in Si, SiGe, SiC or SiO₂, and no other material's, passivant's or step's energy was checked. r²SCAN's anharmonic X–H stretches were on average 2.6% from 12 measured ones, some of them on free surfaces. That failed our check, as it did no better between like cases than predicting no change. Against 10 measured levels of dangling bonds at Si and SiC under SiO₂, HSE06 was 0.58 eV off on average (28% of the gap). That failed our check, as it did no better between like cases than predicting no change. On Si its +1/0 levels were on average 0.31 eV too low (28%), and its 0/−1 levels 0.13 eV too high (12%). On SiC those of a C adatom over a second-layer C, which may not be the measured centre, were 2.01 eV too high (62%). Against 46 measured levels of main-group defects in bulk crystals, placed in the middle of such stacks' channels, HSE06 gave a value for 43, and was 0.13 eV off on average (7% of the gap). That missed our marks, but beat predicting no change between like cases. Against 24 measured levels of transition metals placed likewise, HSE06 was 0.18 eV off on average (13% of the gap). That passed our check. Against 9 measured levels in insulators, which are less surely assigned, HSE06 gave a value for 7, and was 0.54 eV off on average (8% of the insulator's calculated gap), mostly too low. That missed our marks, but beat predicting no change between like cases. Against 36 measured valence offsets at insulators, HSE06 was 0.73 eV off on average (36% of their size), mostly too low. That missed our marks, but beat predicting no change between like cases. HSE06's isotropic hyperfine couplings were a median of 22% from 9 measured ones. That missed our marks, but beat predicting no change between like cases. For GeO₂ on Ge(001), the HSE06 barrier for holes from Ge into amorphous GeO₂, as a mean over its interfaces, is 0.64 eV (16%) under the median of 3 laboratories' measurements, which span 0.9 eV. "], "members": [{"member": "B", "HSE06": 0.49, "HISS": 0.67, "TASK": 0.39, "r²SCAN": 0.26}, {"member": "C", "HSE06": 0.15, "HISS": 0.39, "TASK": 0.04, "r²SCAN": -0.05}, {"member": "In", "note": "In HSE06 these two charges are never the lowest together. In HSE06's charge −1 and −2 the passivant isn't bonded to In194, as it is in the rest. A level between the two sorts moves the passivant, which may have a barrier. With the passivant: In HSE06's charge −1 and −2 the defect's rebonding has left Ge49 short of a bond, about 5 Å away and 7.8 Å into the Ge from interface 1, Ge(001) under GeO₂. A carrier on such an atom counts as staying at the defect, but the place given and the model of the images don't follow it there. ", "HSE06": 1.58, "HISS": 1.95, "TASK": 1.67, "r²SCAN": 1.3}, {"member": "N", "note": "In HSE06 these two charges are never the lowest together. With the passivant: In HSE06's charge −1 the unpaired carrier is diffuse, with 56% of its spin near the defect and at most 14% on any atom, and the level 0/−1 lies near or past a band edge. So that may be a shallow state which this small cell confines, and whose depth it can't give.", "HSE06": 0.62, "TASK": 0.56}, {"member": "P", "note": "In HSE06 these two charges are never the lowest together. In HSE06's charge −1 and −2 the passivant isn't bonded to P194, as it is in the rest. A level between the two sorts moves the passivant, which may have a barrier. With the passivant: In charge +2 and −1 the atoms ended in different forms in HSE06 and r²SCAN, so part of their difference is one of structure.", "HSE06": 1.06, "HISS": 1.3, "TASK": 0.86, "r²SCAN": 0.93}]}, {"quantity": "the level −1/−2 with the passivant, in eV over the valence edge of Ge", "methods_and_checks": ["Plane-wave PAW DFT, with waves that fade out about a cutoff of 510 eV and end at 561, the one k-point (¼, ¼, ¼) and 0.01 eV of Gaussian smearing. The meta-GGA r²SCAN and the screened hybrid HSE06 each relaxed all the atoms, at a fixed lattice. The learned potential PET-MAD proposed the forms. Each defect is in its lowest held charge, and a group such as OH is whole unless a note says otherwise. A layer's band edges are calculated apart, in the same functional on a k-mesh, and lined up by the potential at its inner atoms. They are the bulk material's, and lack a thin layer's confinement, though a monolayer's are those of the lone sheet. A crystal's have r²SCAN's shift from spin–orbit coupling, which nothing else has, and a glass's lie in the tails of its bands. Against 10 measured activation energies of H₂'s reaction with dangling bonds and of the H's loss, with zero-point terms, HSE06 was 0.35 eV off on average (16% of their size). That missed our marks, but beat predicting no change between like cases. The others' mean misses were: HISS 0.36 eV (17%), r²SCAN 0.39 eV (18%). At the Si and Ge of a channel, its barriers counted from H₂ in the gas were on average 0.33 eV too low (21%), and its energies to free an H atom 0.48 eV too high (18%). Some of the measured barriers count from H₂ dissolved in the oxide, which could move that first error by 0.1 eV (6%) either way. Those are all in Si, SiGe, SiC or SiO₂, and no other material's, passivant's or step's energy was checked. r²SCAN's anharmonic X–H stretches were on average 2.6% from 12 measured ones, some of them on free surfaces. That failed our check, as it did no better between like cases than predicting no change. Against 10 measured levels of dangling bonds at Si and SiC under SiO₂, HSE06 was 0.58 eV off on average (28% of the gap). That failed our check, as it did no better between like cases than predicting no change. On Si its +1/0 levels were on average 0.31 eV too low (28%), and its 0/−1 levels 0.13 eV too high (12%). On SiC those of a C adatom over a second-layer C, which may not be the measured centre, were 2.01 eV too high (62%). Against 46 measured levels of main-group defects in bulk crystals, placed in the middle of such stacks' channels, HSE06 gave a value for 43, and was 0.13 eV off on average (7% of the gap). That missed our marks, but beat predicting no change between like cases. Against 24 measured levels of transition metals placed likewise, HSE06 was 0.18 eV off on average (13% of the gap). That passed our check. Against 9 measured levels in insulators, which are less surely assigned, HSE06 gave a value for 7, and was 0.54 eV off on average (8% of the insulator's calculated gap), mostly too low. That missed our marks, but beat predicting no change between like cases. Against 36 measured valence offsets at insulators, HSE06 was 0.73 eV off on average (36% of their size), mostly too low. That missed our marks, but beat predicting no change between like cases. HSE06's isotropic hyperfine couplings were a median of 22% from 9 measured ones. That missed our marks, but beat predicting no change between like cases. For GeO₂ on Ge(001), the HSE06 barrier for holes from Ge into amorphous GeO₂, as a mean over its interfaces, is 0.64 eV (16%) under the median of 3 laboratories' measurements, which span 0.9 eV. "], "members": [{"member": "B", "HSE06": 0.64, "HISS": 0.96, "TASK": 0.58, "r²SCAN": 0.41}, {"member": "In", "note": "In HSE06 these two charges are never the lowest together. In HSE06's charge −1 and −2 the passivant isn't bonded to In194, as it is in the rest. A level between the two sorts moves the passivant, which may have a barrier. With the passivant: In HSE06's charge −1 and −2 the defect's rebonding has left Ge49 short of a bond, about 5 Å away and 7.8 Å into the Ge from interface 1, Ge(001) under GeO₂. A carrier on such an atom counts as staying at the defect, but the place given and the model of the images don't follow it there. ", "HSE06": 0.27, "HISS": 0.43, "TASK": 0.2, "r²SCAN": 0.15}, {"member": "N", "note": "In HSE06 these two charges are never the lowest together. With the passivant: In HSE06's charge −1 the unpaired carrier is diffuse, with 56% of its spin near the defect and at most 14% on any atom, and the level 0/−1 lies near or past a band edge. So that may be a shallow state which this small cell confines, and whose depth it can't give.", "HSE06": 0.49, "HISS": 0.66, "TASK": 0.19, "r²SCAN": 0.28}, {"member": "P", "note": "In HSE06 these two charges are never the lowest together. In HSE06's charge −1 and −2 the passivant isn't bonded to P194, as it is in the rest. A level between the two sorts moves the passivant, which may have a barrier. With the passivant: In charge +2 and −1 the atoms ended in different forms in HSE06 and r²SCAN, so part of their difference is one of structure."}]}, {"quantity": "the level 0/−2 with the passivant, in eV over the valence edge of Ge", "methods_and_checks": ["Plane-wave PAW DFT, with waves that fade out about a cutoff of 510 eV and end at 561, the one k-point (¼, ¼, ¼) and 0.01 eV of Gaussian smearing. The meta-GGA r²SCAN and the screened hybrid HSE06 each relaxed all the atoms, at a fixed lattice. The learned potential PET-MAD proposed the forms. Each defect is in its lowest held charge, and a group such as OH is whole unless a note says otherwise. A layer's band edges are calculated apart, in the same functional on a k-mesh, and lined up by the potential at its inner atoms. They are the bulk material's, and lack a thin layer's confinement, though a monolayer's are those of the lone sheet. A crystal's have r²SCAN's shift from spin–orbit coupling, which nothing else has, and a glass's lie in the tails of its bands. Against 10 measured activation energies of H₂'s reaction with dangling bonds and of the H's loss, with zero-point terms, HSE06 was 0.35 eV off on average (16% of their size). That missed our marks, but beat predicting no change between like cases. The others' mean misses were: HISS 0.36 eV (17%), r²SCAN 0.39 eV (18%). At the Si and Ge of a channel, its barriers counted from H₂ in the gas were on average 0.33 eV too low (21%), and its energies to free an H atom 0.48 eV too high (18%). Some of the measured barriers count from H₂ dissolved in the oxide, which could move that first error by 0.1 eV (6%) either way. Those are all in Si, SiGe, SiC or SiO₂, and no other material's, passivant's or step's energy was checked. r²SCAN's anharmonic X–H stretches were on average 2.6% from 12 measured ones, some of them on free surfaces. That failed our check, as it did no better between like cases than predicting no change. Against 10 measured levels of dangling bonds at Si and SiC under SiO₂, HSE06 was 0.58 eV off on average (28% of the gap). That failed our check, as it did no better between like cases than predicting no change. On Si its +1/0 levels were on average 0.31 eV too low (28%), and its 0/−1 levels 0.13 eV too high (12%). On SiC those of a C adatom over a second-layer C, which may not be the measured centre, were 2.01 eV too high (62%). Against 46 measured levels of main-group defects in bulk crystals, placed in the middle of such stacks' channels, HSE06 gave a value for 43, and was 0.13 eV off on average (7% of the gap). That missed our marks, but beat predicting no change between like cases. Against 24 measured levels of transition metals placed likewise, HSE06 was 0.18 eV off on average (13% of the gap). That passed our check. Against 9 measured levels in insulators, which are less surely assigned, HSE06 gave a value for 7, and was 0.54 eV off on average (8% of the insulator's calculated gap), mostly too low. That missed our marks, but beat predicting no change between like cases. Against 36 measured valence offsets at insulators, HSE06 was 0.73 eV off on average (36% of their size), mostly too low. That missed our marks, but beat predicting no change between like cases. HSE06's isotropic hyperfine couplings were a median of 22% from 9 measured ones. That missed our marks, but beat predicting no change between like cases. For GeO₂ on Ge(001), the HSE06 barrier for holes from Ge into amorphous GeO₂, as a mean over its interfaces, is 0.64 eV (16%) under the median of 3 laboratories' measurements, which span 0.9 eV. "], "members": [{"member": "In", "note": "In HSE06's charge −1 and −2 the passivant isn't bonded to In194, as it is in the rest. A level between the two sorts moves the passivant, which may have a barrier. With the passivant: In HSE06's charge −1 and −2 the defect's rebonding has left Ge49 short of a bond, about 5 Å away and 7.8 Å into the Ge from interface 1, Ge(001) under GeO₂. A carrier on such an atom counts as staying at the defect, but the place given and the model of the images don't follow it there. ", "HSE06": 0.92, "HISS": 1.19, "TASK": 0.93, "r²SCAN": 0.73}, {"member": "N", "note": "With the passivant: In HSE06's charge −1 the unpaired carrier is diffuse, with 56% of its spin near the defect and at most 14% on any atom, and the level 0/−1 lies near or past a band edge. So that may be a shallow state which this small cell confines, and whose depth it can't give.", "HSE06": 0.56, "HISS": 0.77, "TASK": 0.38, "r²SCAN": 0.3}, {"member": "P", "note": "In HSE06's charge −1 and −2 the passivant isn't bonded to P194, as it is in the rest. A level between the two sorts moves the passivant, which may have a barrier. With the passivant: In charge +2 and −1 the atoms ended in different forms in HSE06 and r²SCAN, so part of their difference is one of structure."}]}]}